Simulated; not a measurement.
{"formula": "Sb3Te2S8", "space_group": "C2/m", "property": "plasma frequency and Fermi velocity", "method": {"name": "r²SCAN+rVV10", "program": "The DFT code and BoltzTraP2 26.3.1", "known_error": "In our tests on 28 metals, its plasma frequencies missed the measured ones by 13% in the median and were mostly too high, most of all in the magnets Fe and FeSn, at 1.7 and 2.6 times the measured."}, "notes": ["BoltzTraP2 interpolated the bands from 1356 irreducible k-points. The sums over the Fermi surface are at 300 K, without spin–orbit coupling. The plasma frequency is Drude's, unscreened. All electrons are taken to have one mean free path λ, which isn't calculated. Correlations that make electrons heavier are left out."], "structure": {"cell": {"a": 14.345, "b": 7.495, "c": 6.744, "beta": 107.87}, "sites": [["Sb", "2a", 0, 0, 0], ["Sb", "4h", 0, 0.2487, 0.5], ["Te", "4i", 0.2491, 0, 0.4457], ["S", "4i", 0.1052, 0, 0.7242], ["S", "4i", 0.3451, 0, 0.2227], ["S", "8j", 0.1212, 0.2418, 0.2481]], "relaxed_in": "r²SCAN+rVV10", "starting_structure": "a calculated one from the Alexandria database"}, "values": {"plasma_frequency_eV": 2.49, "rms_fermi_velocity_1e5_m_per_s": 6.32, "resistivity_times_mean_free_path_1e-16_ohm_m2": 52.4, "lowest_plasma_frequency_eV": 0.5, "highest_plasma_frequency_eV": 3.86, "resistivity_times_mean_free_path_along_best_axis_1e-16_ohm_m2": 22.6, "resistivity_times_mean_free_path_along_worst_axis_1e-16_ohm_m2": 834}, "ground_state": {"method": "r²SCAN+rVV10", "program": "dft", "energy_above_hull_meV_per_atom": 124, "magnetic_order": "none"}, "notes_on_the_results": {"notes": ["The plasma frequency is 3.86 eV at 23° from [101], 1.86 along b and 0.50 at 18° from [10−1], with a root mean square of 2.49. On their own k-mesh, these sums have 0.16 states per eV and atom at the Fermi level.", "The resistivity times λ is 22.6 × 10⁻¹⁶ Ω m² at 23° from [101], 85.0 along b and 834 at 18° from [10−1], with a harmonic mean of 52.4."]}, "run_times": {"this_property": ["r²SCAN+rVV10 single point with band energies, 7 runs (13 atoms, 135 k-points): from 13 s (bands at 65 k-points) to 71 s (bands at 1,356 k-points) on 16 vCPUs (AMD EPYC), summing to 3.6 min.", "BoltzTraP2, band interpolation and Boltzmann transport, 4 runs (13 atoms, 3 bands): from 2 s (65 irreducible k-points) to 7 s (1,356 irreducible k-points) on 4 vCPUs (AMD EPYC), summing to 14 s.", "Together these used 59 vCPU-minutes."]}}